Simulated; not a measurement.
{"formula": "IrAsS", "space_group": "P2_13", "property": "elastic stiffness", "method": {"name": "r²SCAN, from the stresses under strains of about 1% with the atoms relaxed, at 0 K", "program": "dft", "known_error": "In our tests of r²SCAN on semiconductors and insulators without moments, the bulk modulus was typically 6% from the measured one (167 crystals), and the shear modulus 4%, mostly too high (57)."}, "notes": ["The constants are the independent ones, in Voigt's notation.", "The first three moduli are a polycrystal's, as Hill's means of Reuss's and Voigt's bounds, and they give the sound speeds and the Debye temperature. The hydrostatic bulk modulus is a single crystal's, in the limit of zero pressure. The minimum conductivity is Cahill's estimate of what vibrations alone would carry in the same solid fully disordered, at high temperature, and isn't the crystal's.", "An elastically stable crystal can still have unstable vibrations.", "The values leave out spin–orbit coupling.", "The remaining notes are on the crystal's structure and ground state.", "The gap in r²SCAN is typically 20 to 30% too narrow, by our tests."], "structure": {"cell": {"a": 5.811}, "sites": [["Ir", "4a", 0.2531, 0.2531, 0.2531], ["As", "4a", 0.6331, 0.6331, 0.6331], ["S", "4a", 0.8628, 0.8628, 0.8628]], "relaxed_in": "r²SCAN", "starting_structure": "a calculated one from the Materials Project"}, "values": {"bulk_modulus_GPa": 182, "shear_modulus_GPa": 123, "young_modulus_GPa": 301, "poisson_ratio": 0.22, "elastically_stable": true, "elastic_constants_GPa": {"C11": 401, "C12": 72.8, "C44": 101}, "density_g_per_cm3": 10.1, "hydrostatic_bulk_modulus_GPa": 182, "bulk_modulus_bounds_GPa": [182, 182], "shear_modulus_bounds_GPa": [120, 126], "universal_anisotropy_index": 0.29, "bulk_over_shear_modulus": 1.48, "young_moduli_along_x_y_z_GPa": [379, 379, 379], "linear_compressibilities_along_x_y_z_per_TPa": [1.83, 1.83, 1.83], "longitudinal_sound_speed_km_per_s": 5.85, "transverse_sound_speed_km_per_s": 3.48, "mean_sound_speed_km_per_s": 3.86, "debye_temperature_K": 452, "minimum_lattice_thermal_conductivity_W_per_m_K": 1.1}, "measured": ["Measured on IrAsS (pyrite type, Pa-3): density 10.23 g/cm³ (298 K, X-ray density).", "Measured on IrAsS (pyrite-type derivative): density 10.23 g/cm³ (298 K, X-ray density)."], "ground_state": {"method": "r²SCAN", "program": "dft", "energy_above_hull_meV_per_atom": 6, "magnetic_order": "none"}, "notes_on_the_results": {"notes": ["The remaining notes are on the crystal's structure and ground state.", "The crystal lies 6 meV per atom above another structure of this formula, one built by analogy with a form of IrSbS, in space group Pca2_1."]}, "run_times": {"this_property": ["r²SCAN relaxation in a fixed cell for the elastic constants, 2 runs (12 atoms, 5×5×5 k-mesh, 5 steps): 19 to 20 s each on 16 vCPUs (AMD EPYC)."]}}